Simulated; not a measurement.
{"material": "amorphous Al₆₃Ge₂₀Si₁₇ oxide", "family": "silicate glasses and oxynitrides", "design": {"base": "Al", "second": "Si", "second_percent": 17, "third": "Ge", "third_percent": 20, "fourth": null, "fourth_percent": 0, "nitrogen": 0}, "nominal_atomic_percent": {"Al": 23.46, "Ge": 7.45, "O": 62.76, "Si": 6.33}, "method": "One cell of this glass, which learned potentials quenched from the melt and DFT then relaxed. One cell's values scatter about the glass's. Springs kept the hot anions from pairing. So fast a quench leaves more disorder than a real glass has, and the composition may really crystallise or unmix. VASP then calculated the cells in r²SCAN+rVV10 at one k-point, without spin. A cell counts as relaxed if no force is over 0.15 eV/Å. A learned potential proposes how the ions follow a strain or a field, and directions in which it slides are pinned. That can leave one cell's modulus a fifth too high. The moduli are Voigt's averages, an upper bound. Neighbours are counted within 1.32 times the cation's usual distance to its three nearest anions, and their means are over the cations. The mean bond length averages each kind of bond's median. The formation energy is from the elements' crystals and molecules, whose runs had their own cutoff and k-meshes, with no correction. The electrons' responses are plain r²SCAN's. The spectrum is of independent electrons on a finer mesh, with the empty bands raised by HSE06's shift. Tauc's line is fitted where α is 30,000 to 100,000 per cm, and no gap is given where it ends well below the cells' lowest transitions. The index is at 633 nm, from ε∞ in a finite field, with that spectrum's dispersion.", "check_against_measurements": {"summary": "Against measurements on dense films and bulk glasses of oxides and oxynitrides, this method's mean error, and its root-mean-square error in a change, were: density 1% low and 5% (45 cases); Young's modulus 18% low and 21% (29 cases); index 1% high and 3% (34 cases); dielectric constant κ 3% low and 37% (76 cases); Tauc gap 13% low and 23% (31 cases, and 1 with no value). Over amorphous materials of all sorts, they were 1% high and 2% for 50 bond lengths, and 1% high and 13% for 53 coordination numbers. No formation energy or thermal conductivity was compared.", "properties": {"density": {"bar": "met", "least_change_taken_as_resolved": "12%"}, "Young's modulus": {"bar": "missed, with an error in a change of 21% (23% among films), against a bar of 11% and 64% for predicting no change", "least_change_taken_as_resolved": "26%"}, "refractive index": {"bar": "missed, with an error in a change of 4.1% among films, against a bar of 3.5% and 19% for predicting no change", "least_change_taken_as_resolved": "7%"}, "dielectric constant κ": {"bar": "missed, with an error in a change of 37% (45% among films), against a bar of 15% and 90% for predicting no change", "least_change_taken_as_resolved": "57%"}, "Tauc gap": {"bar": "missed, with an error in a change of 23%, against a bar of 9% and 39% for predicting no change", "least_change_taken_as_resolved": "26%"}, "mean bond length": {"bar": "missed, with an error in a change of 2.7% among films, against a bar of 2% and 22% for predicting no change", "least_change_taken_as_resolved": "4%"}, "mean coordination number": {"bar": "missed, with an error in a change of 13% (15% among films), against a bar of 10% and 69% for predicting no change", "least_change_taken_as_resolved": "17%"}}}, "atoms_in_the_cell": {"Al": 24, "Ge": 7, "O": 64, "Si": 7}, "density_g_per_cm3": 3.428, "youngs_modulus_gpa": 151.522, "mean_coordination": 4.526, "mean_bond_length_angstrom": 1.785, "formation_energy_ev_per_atom": -2.852, "static_dielectric_constant": 8.549, "refractive_index": 1.693, "tauc_gap_ev": 5.005, "bulk_modulus_gpa": 114.816, "shear_modulus_gpa": 59.186, "electronic_dielectric_constant": 2.816, "hse06_gap_between_levels_at_gamma_ev": 3.494, "failures": [], "structure_from_the_learned_potential": {"cubic_cell_side_angstrom": 10.485, "positions_angstrom": {"Al": [[1.311, 5.18, 7.857], [8.186, 3.967, 5.925], [5.668, 4.451, 6.063], [3.314, 9.009, 2.631], [7.542, 1.065, 9.537], [2.452, 7.213, 10.309], [4.707, 6.311, 3.815], [2.03, 6.44, 2.909], [10.422, 3.89, 1.632], [5.694, 9.826, 4.657], [4.41, 6.014, 8.71], [1.183, 7.577, 6.084], [2.035, 1.248, 3.812], [4.423, 1.125, 9.242], [6.304, 7.19, 6.066], [10.214, 2.712, 4.4], [7.796, 0.898, 5.267], [0.24, 0.16, 6.163], [4.638, 1.0, 2.093], [4.594, 9.134, 10.289], [8.81, 6.337, 7.403], [6.193, 3.572, 8.503], [8.769, 1.054, 2.278], [7.646, 4.866, 0.713]], "Ge": [[4.316, 1.717, 6.004], [0.441, 9.187, 3.406], [1.87, 2.197, 8.259], [7.65, 7.31, 2.987], [9.167, 3.722, 9.125], [2.684, 4.117, 4.962], [4.188, 8.501, 7.48]], "O": [[4.933, 5.924, 5.503], [4.732, 10.028, 3.119], [9.221, 4.459, 7.526], [0.368, 5.274, 2.639], [9.434, 4.412, 0.286], [6.263, 8.756, 0.058], [6.31, 7.289, 4.11], [0.233, 6.487, 7.132], [7.574, 1.577, 3.474], [7.391, 9.788, 4.726], [0.441, 1.075, 4.691], [5.201, 5.485, 2.348], [3.441, 7.526, 3.488], [9.821, 2.53, 2.607], [1.588, 3.04, 4.091], [5.837, 0.956, 5.665], [5.113, 5.602, 10.28], [4.412, 9.974, 8.548], [7.808, 0.462, 0.776], [8.935, 6.642, 9.123], [4.282, 3.376, 5.391], [4.718, 0.45, 0.421], [1.086, 6.435, 4.685], [8.851, 2.349, 5.511], [0.929, 7.809, 2.504], [6.791, 3.246, 6.887], [2.734, 1.767, 9.848], [2.814, 6.04, 1.204], [9.76, 10.194, 2.687], [6.814, 3.947, 4.486], [7.402, 4.313, 9.509], [5.247, 2.355, 2.93], [9.089, 7.008, 3.992], [7.453, 5.685, 6.305], [3.908, 3.605, 0.82], [3.681, 1.973, 7.686], [5.393, 7.162, 7.686], [7.933, 7.979, 6.876], [8.996, 0.054, 6.506], [3.108, 5.16, 3.687], [8.95, 2.024, 9.222], [1.278, 3.269, 0.844], [2.887, 1.573, 2.111], [9.665, 4.488, 4.787], [2.602, 8.158, 6.851], [1.991, 4.27, 6.514], [0.813, 7.58, 10.049], [7.462, 10.148, 8.526], [5.997, 1.965, 9.221], [2.585, 5.778, 8.902], [0.46, 9.025, 5.28], [7.491, 8.902, 2.334], [4.939, 4.557, 7.82], [7.851, 6.285, 1.632], [7.301, 3.534, 1.783], [5.122, 8.761, 5.925], [1.993, 10.034, 3.228], [9.008, 8.71, 0.225], [3.142, 0.876, 5.121], [1.126, 0.895, 7.477], [3.824, 7.778, 9.298], [9.871, 8.95, 8.275], [0.846, 3.572, 8.662], [3.265, 8.696, 0.926]], "Si": [[9.83, 7.909, 9.58], [7.597, 9.223, 0.765], [6.697, 2.986, 3.169], [2.666, 2.595, 0.845], [8.466, 9.38, 7.545], [4.269, 5.189, 1.09], [10.188, 5.829, 4.031]]}}, "structure_relaxed_by_dft": {"cubic_cell_side_angstrom": 10.48, "positions_angstrom": {"Al": [[1.307, 5.213, 7.933], [8.167, 3.923, 5.92], [5.688, 4.486, 6.098], [3.308, 9.0, 2.633], [7.539, 1.048, 9.514], [2.462, 7.212, 10.341], [4.676, 6.311, 3.859], [2.013, 6.425, 2.938], [10.42, 3.91, 1.628], [5.732, 9.761, 4.606], [4.447, 6.038, 8.747], [1.161, 7.589, 6.102], [2.037, 1.262, 3.777], [4.391, 1.149, 9.211], [6.294, 7.2, 6.08], [10.195, 2.702, 4.38], [7.805, 0.862, 5.233], [0.245, 0.204, 6.136], [4.617, 1.004, 2.083], [4.557, 9.153, 10.277], [8.776, 6.289, 7.398], [6.204, 3.543, 8.501], [8.767, 1.056, 2.24], [7.646, 4.85, 0.689]], "Ge": [[4.388, 1.708, 5.956], [0.433, 9.206, 3.406], [1.913, 2.39, 8.092], [7.628, 7.289, 2.998], [9.221, 3.703, 9.104], [2.684, 4.076, 5.039], [4.187, 8.507, 7.483]], "O": [[4.908, 5.943, 5.544], [4.737, 10.012, 3.095], [9.164, 4.437, 7.483], [0.369, 5.277, 2.663], [9.424, 4.406, 0.289], [6.225, 8.766, 0.049], [6.278, 7.305, 4.124], [0.248, 6.458, 7.15], [7.581, 1.563, 3.45], [7.433, 9.737, 4.687], [0.425, 1.048, 4.619], [5.181, 5.462, 2.418], [3.425, 7.524, 3.499], [9.821, 2.536, 2.583], [1.57, 3.043, 4.148], [5.885, 0.914, 5.603], [5.144, 5.66, 10.332], [4.391, 9.981, 8.543], [7.795, 0.449, 0.758], [8.935, 6.613, 9.112], [4.314, 3.398, 5.405], [4.649, 0.466, 0.406], [1.065, 6.42, 4.728], [8.853, 2.316, 5.5], [0.914, 7.795, 2.541], [6.759, 3.209, 6.87], [2.741, 1.901, 9.752], [2.819, 6.033, 1.245], [9.749, 10.175, 2.625], [6.829, 3.934, 4.481], [7.413, 4.292, 9.49], [5.238, 2.337, 2.946], [9.057, 6.99, 4.023], [7.39, 5.659, 6.312], [3.949, 3.616, 0.825], [3.739, 1.95, 7.623], [5.413, 7.183, 7.707], [7.946, 7.946, 6.862], [9.001, 0.036, 6.485], [3.076, 5.167, 3.784], [8.943, 2.008, 9.204], [1.316, 3.357, 0.865], [2.868, 1.599, 2.079], [9.645, 4.47, 4.789], [2.607, 8.135, 6.837], [2.012, 4.07, 6.683], [0.814, 7.55, 10.053], [7.47, 10.121, 8.505], [5.995, 1.94, 9.213], [2.621, 5.755, 8.936], [0.472, 9.04, 5.29], [7.458, 8.868, 2.314], [4.966, 4.579, 7.858], [7.854, 6.247, 1.658], [7.279, 3.522, 1.763], [5.129, 8.769, 5.925], [1.998, 10.037, 3.21], [8.984, 8.69, 0.205], [3.171, 0.925, 5.066], [1.105, 1.054, 7.395], [3.807, 7.785, 9.293], [9.886, 8.923, 8.26], [0.753, 3.648, 8.728], [3.245, 8.677, 0.931]], "Si": [[9.827, 7.885, 9.572], [7.575, 9.208, 0.75], [6.692, 2.977, 3.161], [2.676, 2.635, 0.8], [8.477, 9.357, 7.524], [4.286, 5.197, 1.125], [10.166, 5.822, 4.052]]}}, "run_times": ["melt and quench on the learned potential PET-MAD-S 1.6 (with VASP's single points, to correct its pressure), 6 runs (102 atoms): 2,890 to 13,043 s each on 4 vCPUs (AMD EPYC, Intel Xeon).", "r²SCAN+rVV10 relaxation in VASP, 6 runs (102 atoms): 389 to 1,115 s each on 16 vCPUs (AMD EPYC, Intel Xeon).", "r²SCAN response to a field in VASP, 4 runs (102 atoms): 1,185 to 2,141 s each on 16 vCPUs (AMD EPYC).", "r²SCAN+rVV10 force constants in VASP, 4 runs (102 atoms): 765 to 1,463 s each on 16 vCPUs (AMD EPYC, Intel Xeon).", "r²SCAN+rVV10 elastic constants in VASP, 6 runs (102 atoms): 1,446 to 2,728 s each on 16 vCPUs (AMD EPYC, Intel Xeon).", "HSE06 levels in VASP, 4 runs (102 atoms): 139 to 187 s each on 16 vCPUs (AMD EPYC, Intel Xeon).", "r²SCAN optical spectrum in VASP, 4 runs (102 atoms): 473 to 659 s each on 16 vCPUs (AMD EPYC, Intel Xeon)."]}